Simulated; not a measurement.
{"formula": "Bi2GeO5", "space_group": "Pnma", "property": "electronic permittivity and Born charges", "method": {"name": "HSE06 perturbation theory, with the ions held, on the structure from r²SCAN", "program": "dft", "known_error": "In our tests of HSE06 on 19 crystals without moments, the electronic permittivity was typically 2% from the measured one, and at worst 35% too low."}, "notes": ["The indices and the reflectance, at normal incidence, hold well below the gap and above the vibrations, and the polarisability is by Clausius and Mossotti's relation. A single permittivity is a mean over directions, and the single index and the reflectance follow from the mean electronic permittivity. The principal indices are listed lowest first, and the birefringence is their spread.", "Tensors have x along a and y in the plane of a and b, and a Born tensor is that of the atom at its site's listed position, with a row for each direction of the field. An element's sites are numbered in the structure's order.", "The structure's stability wasn't tested in HSE06.", "The values leave out spin–orbit coupling.", "The remaining notes are on the crystal's structure and ground state.", "A real form can lie above another if it is made at high pressure or temperature. DFT can also misrank two forms, as r²SCAN puts rutile above anatase, and hcp Co above bcc.", "With spin–orbit coupling a gap in r²SCAN is usually too narrow, so it needn't be nearer the real one than the gap without."], "caution": "Some of these results are doubtful; see the notes after them.", "structure": {"cell": {"a": 11.172, "b": 3.924, "c": 10.954}, "sites": [["Bi", "4c", 0.0678, 0.25, 0.2123], ["Bi", "4c", 0.1425, 0.25, 0.5448], ["Ge", "4c", 0.2124, 0.25, 0.8569], ["O", "4c", 0.0091, 0.25, 0.3963], ["O", "4c", 0.0636, 0.25, 0.8098], ["O", "4c", 0.2549, 0.25, 0.0148], ["O", "4c", 0.2611, 0.25, 0.369], ["O", "4c", 0.3199, 0.25, 0.7363]], "relaxed_in": "r²SCAN", "starting_structure": "a calculated one from the Materials Project"}, "values": {"electronic_permittivity": 4.53, "refractive_index": 2.13, "principal_refractive_indices": [2.052, 2.096, 2.23], "birefringence": 0.178, "reflectance_below_the_gap": 0.13, "electronic_polarisability_Å3_per_formula_unit": 15.5, "electronic_permittivity_tensor": [[4.39, 0, 0], [0, 4.97, 0], [0, 0, 4.21]], "born_charges_e": [{"site": "Bi1", "mean": 4.39, "tensor": [[4.08, 0, -0.06], [0, 5.67, 0], [-0.38, 0, 3.41]]}, {"site": "Bi2", "mean": 4.28, "tensor": [[4.03, 0, 0.08], [0, 4.95, 0], [-0.12, 0, 3.86]]}, {"site": "Ge", "mean": 3.87, "tensor": [[3.82, 0, 0.47], [0, 4.35, 0], [0.85, 0, 3.46]]}, {"site": "O1", "mean": -2.45, "tensor": [[-2.3, 0, -0.11], [0, -1.86, 0], [0.19, 0, -3.18]]}, {"site": "O2", "mean": -2.54, "tensor": [[-3.23, 0, -0.47], [0, -2.74, 0], [-0.69, 0, -1.66]]}, {"site": "O3", "mean": -2.45, "tensor": [[-1.79, 0, -0.26], [0, -3.48, 0], [-0.14, 0, -2.07]]}, {"site": "O4", "mean": -2.55, "tensor": [[-2.06, 0, 0.4], [0, -3.59, 0], [0.64, 0, -2.01]]}, {"site": "O5", "mean": -2.55, "tensor": [[-2.55, 0, 0.19], [0, -3.29, 0], [-0.13, 0, -1.81]]}]}, "ground_state": {"method": "r²SCAN", "program": "dft", "energy_above_hull_meV_per_atom": 52, "magnetic_order": "none"}, "notes_on_the_results": {"notes": ["Those differ slightly, which adds to the error of any difference between the runs, and can by itself fail a check.", "The field's k-mesh was a little too coarse. So HSE06's response is corrected by two thirds of the change that r²SCAN shows from that mesh to a converged one, since HSE06's electronic permittivity changed by about that share in our tests. Uncorrected, the mean electronic permittivity is 4.45.", "The remaining notes are on the crystal's structure and ground state.", "Another structure of this formula, one from the Materials Project in space group Cmc2_1, lies 44 meV per atom below the crystal.", "The ground state's band edges weren't searched for again with spin–orbit coupling, so its gap with that may be too wide.", "Without spin–orbit coupling, a wide gap in r²SCAN of an oxide of Bi is typically within about 10% of the measured edge of absorption."]}, "run_times": {"this_property": ["HSE06 single point (32 atoms, 6 k-points): 12 s on 16 vCPUs (AMD EPYC).", "HSE06 DFPT permittivity and Born charges with their ground state (32 atoms, 6 k-points): 16 min on 16 vCPUs (Intel Xeon).", "r²SCAN DFPT permittivity and Born charges with their ground state (32 atoms, 6 k-points): 65 s on 16 vCPUs (AMD EPYC).", "r²SCAN DFPT permittivity and Born charges with their ground state (32 atoms, 20 k-points, further k-points of its own for the field's response): 29 s on 16 vCPUs (AMD EPYC).", "Together these used 4.6 vCPU-hours."]}}